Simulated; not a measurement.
{"formula": "CsHoZnTe3", "space_group": "Cmcm", "property": "relaxed structure and ground state", "method": {"name": "RPBE", "program": "our DFT code", "in_general": "The crystal is relaxed with density functional theory in our DFT code, a plane-wave PAW code, using RPBE, a GGA functional, with spin. DFT starts from a learned potential's guess (PET-MAD or PET-OMat) where that lies near the starting structure, and from the starting structure too where the guess goes far. A few collinear magnetic orders are tried wherever a moment survives, and the relaxation keeps the starting symmetry unless such an order lowers it. All this is at 0 K, for perfectly ordered crystals, without zero-point energy, spin–orbit coupling, a Hubbard U or long-range dispersion forces.", "caveats": ["Holding 4f in the core can leave false steps in formation energy against La and Lu, which keep it in the valence. We haven't measured them in RPBE. A frozen 4f shell overstates the lanthanides' contraction. In our r²SCAN tests against measured cells, insulators' volumes were typically 2% too large with Pr or Nd and 1 to 2% too small with Dy to Tm, against 0.5% too large with Y, La or Lu.", "Spin–orbit coupling, which is left out, may narrow this gap. In our tests on 257 tellurides, pooled over methods from PBE and r²SCAN to hybrids and G₀W₀, it took 0.2 eV off the gap in the median, and up to 0.6.", "Our PAW files hold the 4f electrons of Ho in the core, as those of a trivalent ion, so its 4f moments and levels are left out unless a method treats that shell by name."]}, "notes": ["Ho is calculated as trivalent, with its 4f electrons held in the core, so their moment and levels are left out. Its PAW file is pslibrary's, regenerated by Quantum ESPRESSO 7.5's atomic code with an added f projector that was set by agreement with VASP.", "Holding 4f in the core can leave false steps in formation energy against La and Lu, which keep it in the valence. We haven't measured them in RPBE. A frozen 4f shell overstates the lanthanides' contraction. In our r²SCAN tests against measured cells, insulators' volumes were typically 2% too large with Pr or Nd and 1 to 2% too small with Dy to Tm, against 0.5% too large with Y, La or Lu."], "values": {"volume_Å3_per_atom": 40.07, "density_g_per_cm3": 5.15, "formation_energy_eV_per_atom": -1.111, "band_gap_eV": 1.54, "least_direct_gap_eV": 1.54, "magnetic_order_without_4f_moments": "none"}, "structure": {"cell": {"a": 4.506, "b": 17.935, "c": 11.899}, "sites": [["Cs", "4c", 0, 0.2504, 0.25], ["Ho", "4a", 0, 0, 0], ["Zn", "4c", 0, 0.5336, 0.25], ["Te", "4c", 0, 0.9411, 0.25], ["Te", "8f", 0, 0.3865, 0.5594]], "relaxed_in": "RPBE", "starting_structure": "a measured one from the Crystallography Open Database", "before_relaxation": {"space_group": "Cmcm", "cell": {"a": 4.376, "b": 16.721, "c": 11.582}, "sites": [["Cs", "4c", 0, 0.2555, 0.25], ["Ho", "4a", 0, 0, 0], ["Zn", "4c", 0, 0.5397, 0.25], ["Te", "4c", 0, 0.9411, 0.25], ["Te", "8f", 0, 0.3776, 0.556]]}}, "measured": ["Measured at 153 K: a = 4.376 Å, b = 16.721 Å and c = 11.582 Å (Yao et al., Inorganic Chemistry, 2004; COD 4312035). The relaxed volume is 13.5% larger. In the measured cell, the relaxed fractional coordinates put every atom within 0.16 Å of its measured place."], "notes_on_the_results": {"notes": ["Relaxed CsHoZnTe₃: space group Cmcm, 12 atoms in the primitive cell, 40.07 Å³ per atom, 5.15 g/cm³", "Neighbours: Cs has 8 Te (4 at 4.03, 2 at 4.10 and 2 at 4.42 Å). Ho has 6 Te (4 at 3.12 and 2 at 3.16 Å) [HoTe₆ octahedron]. Zn has 4 Te (2 at 2.68 and 2 at 2.80 Å) [ZnTe₄ tetrahedron, angles 107 to 115°]. Te1 has 2 Zn at 2.80 Å (107° apart), 2 Ho at 3.16 Å and 2 Cs at 4.10 Å. Te2 has 1 Zn at 2.68 Å, 2 Ho at 3.12 Å and 3 Cs (2 at 4.03 and 1 at 4.42 Å). The shortest Ho–Zn distance is 3.78 Å.", "Formation energy: −1.111 eV per atom, from bcc Cs (space group Im-3m), hcp Ho (space group P6_3/mmc), hcp Zn (space group P6_3/mmc) and trigonal Te (space group P3_121).", "Magnetism: no moments survive from a start with parallel spins. Ho's 4f moment is left out, since its 4f electrons are held in the core.", "Band gap (RPBE): 1.54 eV, direct, at Γ. Spin–orbit coupling, which is left out, may narrow this gap. In our tests on 257 tellurides, pooled over methods from PBE and r²SCAN to hybrids and G₀W₀, it took 0.2 eV off the gap in the median, and up to 0.6."]}, "run_times": {"this_calculation": ["Our DFT code, RPBE single point (12 atoms, 24 k-points, spin-polarised): 20 s on 4 vCPUs (AMD EPYC).", "Our DFT code, RPBE relaxation (12 atoms, 24 k-points, 9 steps): 58 s on 4 vCPUs (AMD EPYC).", "Our DFT code, RPBE relaxation (12 atoms, 96 k-points, 2 steps): 17 s on 16 vCPUs (Intel Xeon).", "Our DFT code, RPBE single point with band energies, 2 runs (12 atoms, 24 k-points): 14 s (bands at 4 k-points) and 31 s (bands at 48 k-points) on 4 vCPUs (AMD EPYC).", "Together these used 13 vCPU-minutes."]}}